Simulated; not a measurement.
{"formula": "Al0.633Ru0.367P", "space_group": "F-43m", "property": "random alloy", "of": {"alloy": "Al1-xRuxP", "x": 0.367}, "method": {"name": "r²SCAN on a special quasirandom cell of 60 atoms, at 0 K and without the entropy of mixing", "program": "The DFT code, and icet 4.0 for the arrangement", "known_error": "We have no test on such alloys, and in our tests on eight alloys of two metals, the mixing energy missed the measured or fitted one by 17 meV per atom on average, and by 48 in Cu–Au."}, "notes": ["Al and Ru differ by an odd number of valence electrons. The cell has no spin and no defect to compensate that, where a real alloy may trap or compensate its carriers.", "The distances are means over each shared site's 4 nearest atoms.", "The formation energy is relative to fcc Al, hcp Ru and black P (measured enthalpies usually start from red P or else from white P, which lies higher)."], "values": {"mixing_energy_meV_per_atom": 185.8, "interaction_parameter_eV_per_shared_site": 1.6, "formation_energy_eV_per_atom": -0.426, "density_g_per_cm3": 3.63, "volume_Å3_per_atom": 19.49, "volume_above_vegards_law_percent": 0.7, "mean_nearest_neighbour_distances_Å": {"Al–P": 2.37, "Ru–P": 2.27}}, "structure": {"cell": {"a": 5.383}, "sites": [[{"Al": 0.633, "Ru": 0.367}, "4a", 0, 0, 0], ["P", "4c", 0.25, 0.25, 0.25]], "relaxed_in": "r²SCAN", "starting_structure": "one between the relaxed AlP and RuP, both begun in the structure of AlP, which is a measured one from the Crystallography Open Database"}, "ground_state": {"method": "r²SCAN", "program": "dft", "energy_above_hull_meV_per_atom": 300}, "notes_on_the_results": {"notes": ["The cell has no gap in r²SCAN, so HSE06 wasn't run.", "Among measured and predicted phases the hull is of AlP (F-43m), RuP2 (Pnnm) and Ru2Al3 (I4/mmm), and lies 114 meV per atom below the end members in this structure, from which the mixing energy is taken.", "The mixing energy takes the end members on the cell's own k-points, and would be 185.8 meV per atom with them on their usual meshes. In our tests on small cells of metals, the k-points left errors of up to 4 meV per atom in the mixing energy.", "Neither end member was found to have moments, and the cell was calculated without spin. Another cell, which was started with parallel spins on Ru, gave a mixing energy of 185.8 meV per atom, at x = 0.367.", "The structure is the supercell's average, in AlP's symmetry, and the atoms lie up to 0.26 Å from its sites. A learned potential took the relaxation's first steps, and DFT finished it."]}, "run_times": {"this_property": ["The learned potential PET-MAD, first guess at the structure, which DFT may not use, 2 runs (2 atoms): 13 to 14 s each on 4 vCPUs (AMD EPYC).", "r²SCAN single point, 2 runs (2 atoms): 3 s (6×6×6 k-mesh, spin-polarised) and 4 s (1,024 k-points) on 4 vCPUs (Intel Xeon).", "r²SCAN relaxation (2 atoms, 6×6×6 k-mesh, 4 steps): 3 s on 4 vCPUs (Intel Xeon).", "r²SCAN single point with band energies, 4 runs (2 atoms, 6×6×6 k-mesh): from 3 s (bands at 27 k-points) to 4 s (bands at 68 k-points) on 4 vCPUs (Intel Xeon), summing to 13 s.", "r²SCAN single point, 7 runs (2 atoms): from 5 s (7×7×7 k-mesh, spin-polarised) to 17 s (2,880 k-points) on 4 vCPUs (AMD EPYC), summing to 60 s.", "r²SCAN single point, 2 runs (60 atoms, 96 k-points): 88 s to 1.8 min each on 16 vCPUs (AMD EPYC).", "r²SCAN relaxation, 5 runs (2 atoms): from 5 s (1,024 k-points, 2 steps) to 11 s (18×18×18 k-mesh, 4 steps) on 4 vCPUs (AMD EPYC), summing to 45 s.", "r²SCAN relaxation, 3 runs (60 atoms, 36 k-points, 6 steps): from 2.0 min to 4.0 min (spin-polarised) on 16 vCPUs (AMD EPYC), summing to 9.5 min.", "r²SCAN single point with band energies (2 atoms, 11×11×11 k-mesh, bands at 199 k-points): 7 s on 4 vCPUs (AMD EPYC).", "The learned potential PET-OMat, relaxations of the shaken end members, with the choice of their supercell (60 atoms): 31 s on 4 vCPUs (AMD EPYC).", "icet and the learned potential PET-OMat, search for a special quasirandom structure, and its relaxation to start DFT from (60 atoms): 56 s on 4 vCPUs (AMD EPYC).", "Together these used 3.7 vCPU-hours.", "Its runs, timed or not, include those on its pure end members."]}}